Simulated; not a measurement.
{"formula": "AgCr5S8", "space_group": "P2_1/m", "property": "band gap", "method": {"name": "HSE06, without phonons or spin–orbit coupling", "program": "dft", "known_error": "In our tests on 44 magnetic insulators of 3d metals, HSE06 missed the measured gap, mostly an edge of absorption, by 0.7 eV on average, and was usually too wide."}, "notes": ["Whether the gap is direct is judged in the zone of the magnetic cell, which is twice as large as the crystal's primitive cell and folds its bands.", "HSE06 can open a false gap in a magnetic chalcogenide, pnictide or intermetallic compound of V, Cr, Fe, Co or Ni that is really a metal, or make a real gap far too wide: in one of our tests three times the measured one.", "The remaining notes are on the crystal's structure and ground state.", "r²SCAN can choose the wrong magnetic order, or give one to a crystal that really has none."], "caution": "The crystal's structure or ground state is in some doubt; see the notes after the results.", "structure": {"cell": {"a": 5.951, "b": 6.94, "c": 12.467, "beta": 97.01}, "sites": [["Ag", "2e", 0.3515, 0.25, 0.5308], ["Cr", "2a", 0, 0, 0], ["Cr", "2e", 0.4584, 0.25, 0.7799], ["Cr", "2e", 0.5441, 0.25, 0.2221], ["Cr", "4f", 0.0788, 0.502, 0.2346], ["S", "2e", 0.1291, 0.25, 0.8859], ["S", "2e", 0.2587, 0.25, 0.3374], ["S", "2e", 0.7428, 0.25, 0.6597], ["S", "2e", 0.8708, 0.25, 0.115], ["S", "4f", 0.2512, -0.0006, 0.6764], ["S", "4f", 0.3582, 0.0008, 0.1116]], "relaxed_in": "r²SCAN", "starting_structure": "a calculated one from the Materials Project"}, "values": {"band_gap_eV": 1.34, "gap_type": "indirect", "least_direct_gap_eV": 1.38}, "ground_state": {"method": "r²SCAN", "program": "dft", "energy_above_hull_meV_per_atom": 22, "band_gap_eV": 0.7, "magnetic_order": "antiferromagnetic", "kind_of_order_is_decided_in_this_method": false}, "notes_on_the_results": {"notes": ["The remaining notes are on the crystal's structure and ground state.", "The magnetic order is undecided, since the lowest states are too close to rank with confidence.", "Against the structure on which the magnetic orders were first compared, the lowest one's relaxation strains the crystal by up to 1.2% and shifts atoms by up to 0.10 Å."]}, "run_times": {"this_property": ["HSE06 single point with band energies (56 atoms, 4 k-points, bands at 6 k-points, spin-polarised): 98 s on 32 vCPUs (AMD EPYC)."]}}